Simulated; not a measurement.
{"formula": "BaPdP2O7", "space_group": "Pnma", "property": "orbital make-up of the electronic states", "method": {"name": "r²SCAN, with Löwdin's projections of the states", "program": "our DFT code", "known_error": "In our tests on 61 crystals, our DFT code and VASP agreed within 0.05 eV on a centre and 1 point on a share nine times in ten, but another choice of orbitals often changes a share by 10 to 60% of itself, and typically moves a centre by 0.1 eV, or by 0.3 for an early metal's d and 0.7 for a metal's p."}, "notes": ["Our DFT code projects the states on free atoms' orbitals, made orthogonal by Löwdin's method, and our own script averages over energy, so counts and shares are approximate.", "A shell's centre is the mean energy of the middle 80% of its filled states, over all its element's atoms, and its marks are the means around their 10% and 90% points. Its count includes its share of the bonds, so a formally empty shell has one too.", "Energies are from the valence-band top, and states are counted down to −12 eV, or −17 for Ba 5p. A shell may have gaps between its marks, so its centre is a mean and needn't be a level. Weight in a distant band can pull a mark far out, and the centre too.", "The shares of the highest filled and the lowest empty state are means over any states that are degenerate with them. Those within 0.3 eV can differ, since a flatter band nearby can outweigh that state.", "The rest of the states lies in shells that aren't named, such as most elements' outer s, or in no orbital, as between the atoms. Most metals' empty p shells aren't projected on, so their neighbours' counts and shares take in part of that weight.", "The empty d shell of Ba is projected on for the shares, and not for the counts.", "The d shell of Ba is wide enough to take in part of the neighbours' states, so its weight in the filled states can be too high.", "These states are calculated without spin–orbit coupling, which would split Ba 5p.", "The remaining notes are on the crystal's structure and ground state.", "In our tests on compounds of Rh, Ir, Pd, Pt or Au with oxygen or a halogen, the gap in r²SCAN was typically 30 to 50% narrower than HSE06's, which may itself be too wide."], "caution": "Some of these results are doubtful; see the notes after them.", "values": {"filled_shells": {"Ba 5p": {"electrons_per_atom": 5.9, "centre_eV": -12.11, "lower_mark_eV": -12.3, "upper_mark_eV": -10.5}, "Pd 4d": {"electrons_per_atom": 8.6, "centre_eV": -2.59, "lower_mark_eV": -6.4, "upper_mark_eV": -1.0}, "P 3p": {"electrons_per_atom": 1.1, "centre_eV": -7.08, "lower_mark_eV": -10.1, "upper_mark_eV": -3.9}, "O 2p": {"electrons_per_atom": 5.0, "centre_eV": -4.83, "lower_mark_eV": -8.2, "upper_mark_eV": -2.6}}, "shares_within_0.3_eV_of_the_valence_band_top_percent": {"Pd 4d": 78, "O 2p": 15, "the rest": 7}, "shares_within_0.3_eV_of_the_conduction_band_bottom_percent": {"Pd 4d": 55, "O 2p": 33, "P 3p": 2, "Ba 5d": 1, "the rest": 9}, "shares_of_the_highest_filled_state_percent": {"Pd 4d": 79, "O 2p": 15, "the rest": 6}, "shares_of_the_lowest_empty_state_percent": {"Pd 4d": 55, "O 2p": 30, "P 3p": 3, "Ba 5d": 1, "the rest": 10}}, "structure": {"cell": {"a": 13.947, "b": 6.101, "c": 7.549}, "sites": [["Ba", "4c", 0.2389, 0.25, 0.2503], ["Pd", "4a", 0, 0, 0], ["P", "4c", 0.1196, 0.25, 0.7245], ["P", "4c", 0.416, 0.25, 0.817], ["O", "4c", 0.024, 0.25, 0.6046], ["O", "4c", 0.2047, 0.25, 0.6049], ["O", "4c", 0.3452, 0.25, 0.9639], ["O", "8d", 0.0913, 0.5398, 0.2043], ["O", "8d", 0.1161, 0.0419, 0.841]], "relaxed_in": "r²SCAN", "starting_structure": "a calculated one from the Materials Project"}, "ground_state": {"method": "r²SCAN", "program": "our DFT code", "energy_above_hull_meV_per_atom": 0, "magnetic_order": "none"}, "notes_on_the_results": {"notes": ["What a shell has below the lowest energy that is counted, as in the 2s bands of N, O and F, is left out, so its count can be short. That limit may run through a band here, so the marks and centres of P 3p may depend on it.", "The highest energy at which Ba 5p holds most of the states is −12.02 eV, and the next band begins 0.45 eV above that."]}, "run_times": {"this_property": ["Our DFT code, r²SCAN single point with density of states, 2 runs (44 atoms, 48 k-points, 288-point k-mesh for the density of states): 95 s to 2.3 min each on 16 vCPUs (AMD EPYC).", "Of these, the runs added for the analysis of the shells (methods run: r²SCAN) used 25 vCPU-minutes.", "Of these, the runs added for the analysis of the band edges (methods run: r²SCAN) used 37 vCPU-minutes.", "A calculation may also rest on runs that weren't added for it."]}}